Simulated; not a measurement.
{"series": "A molecule breaks one of its bonds on a bare surface (the etchant: O₂)", "what_changes": "the surface and its site", "about": "These values are gathered from the members' own records, and the series may have further members that aren't given here. A pair of members is compared in the methods that have both. The methods disagree on it if two put it in opposite orders, each by more than any stated margin, and it's otherwise too close to tell if one is within that margin. Signs are counted likewise. A percentage is null where the mean size is within the margin. Agreement between methods doesn't show that they're right.", "quantities": [{"quantity": "the barrier from the lowest earlier minimum on the surface to the saddle, in eV", "methods_and_checks": ["Plane-wave PAW DFT on slabs in VASP 6.6.1, with no zero-point terms. A learned potential proposed the structures, r²SCAN+rVV10 converged them, and any other method is a single point on those. This sort of step hasn't been checked against measurements. Where 17 saddles from the same search were set against experiments, mostly for small molecules on silicon and metals, r²SCAN+rVV10's energy from the gas was off by 0.38 eV on average (70% of their mean size), and too low in 16. These checks, and any counts of repeated searches, are from calculations in our DFT code, another code. The quickest 26 of 28 steps that were searched afresh in both codes had the same sort of outcome, though in one a search found only a part of the path. Their r²SCAN+rVV10 barriers and other energies differed by a mean 0.018 eV (under 2%), and by at most 0.05 eV but for two reaction energies (0.13 and 0.28 eV), whose searches probably found different products. The other 2 weren't compared. RPBE has no dispersion term, so can put a state that dispersion binds, as it does a large adsorbed molecule, far too high. The methods' agreement is therefore also counted without it."], "members": [{"member": "a free monolayer of MoS₂", "note": "Its own record lists a doubt.", "r²SCAN+rVV10": 2.62, "HSE06-D3(BJ)": 2.92, "rev-vdW-DF2": 2.25, "RPBE": 2.82}, {"member": "a free monolayer of MoS₂, with one top S in 16 missing", "note": "Its own record lists a doubt. Its path leads to O (on 1 Mo and 1 S) + O (on 3 Mo), in a form 0.99 eV above the lowest product found in r²SCAN+rVV10. The barrier to that one wasn't calculated.", "r²SCAN+rVV10": 1.05, "HSE06-D3(BJ)": 1.38, "rev-vdW-DF2": 0.88, "RPBE": 0.89}, {"member": "a free monolayer of WS₂", "note": "No path was found."}, {"member": "bare diamond(100), with symmetric dimers (2×1)", "note": "A path with no barrier was found."}], "agreement": {"margin": 0.03, "all methods but RPBE": {"on_each_member's_sign": {"agree": 2, "disagree": 0}, "on_each_pair's_order": {"agree": 1, "disagree": 0}}, "all methods": {"on_each_member's_sign": {"agree": 2, "disagree": 0}, "on_each_pair's_order": {"agree": 1, "disagree": 0}}, "HSE06-D3(BJ) against r²SCAN+rVV10": {"on_each_member's_sign": {"agree": 2, "disagree": 0}, "on_each_pair's_order": {"agree": 1, "disagree": 0}, "mean_difference": 0.315, "mean_absolute_difference_as_percent_of_the_mean_size": 17.2, "mean_absolute_difference_in_changes_between_members_as_percent_of_their_mean_size": 1.9}, "rev-vdW-DF2 against r²SCAN+rVV10": {"on_each_member's_sign": {"agree": 2, "disagree": 0}, "on_each_pair's_order": {"agree": 1, "disagree": 0}, "mean_difference": -0.27, "mean_absolute_difference_as_percent_of_the_mean_size": 14.7, "mean_absolute_difference_in_changes_between_members_as_percent_of_their_mean_size": 12.7}, "RPBE against r²SCAN+rVV10": {"on_each_member's_sign": {"agree": 2, "disagree": 0}, "on_each_pair's_order": {"agree": 1, "disagree": 0}, "mean_difference": 0.02, "mean_absolute_difference_as_percent_of_the_mean_size": 9.8, "mean_absolute_difference_in_changes_between_members_as_percent_of_their_mean_size": 22.9}}}, {"quantity": "the largest rise on the whole way from the reactants to the products, any desorption included, in eV", "methods_and_checks": ["Plane-wave PAW DFT on slabs in VASP 6.6.1, with no zero-point terms. A learned potential proposed the structures, r²SCAN+rVV10 converged them, and any other method is a single point on those. This sort of step hasn't been checked against measurements. Where 17 saddles from the same search were set against experiments, mostly for small molecules on silicon and metals, r²SCAN+rVV10's energy from the gas was off by 0.38 eV on average (70% of their mean size), and too low in 16. These checks, and any counts of repeated searches, are from calculations in our DFT code, another code. The quickest 26 of 28 steps that were searched afresh in both codes had the same sort of outcome, though in one a search found only a part of the path. Their r²SCAN+rVV10 barriers and other energies differed by a mean 0.018 eV (under 2%), and by at most 0.05 eV but for two reaction energies (0.13 and 0.28 eV), whose searches probably found different products. The other 2 weren't compared. RPBE has no dispersion term, so can put a state that dispersion binds, as it does a large adsorbed molecule, far too high. The methods' agreement is therefore also counted without it."]}, {"quantity": "the saddle's energy from the gas, in eV", "methods_and_checks": ["Plane-wave PAW DFT on slabs in VASP 6.6.1, with no zero-point terms. A learned potential proposed the structures, r²SCAN+rVV10 converged them, and any other method is a single point on those. This sort of step hasn't been checked against measurements. Where 17 saddles from the same search were set against experiments, mostly for small molecules on silicon and metals, r²SCAN+rVV10's energy from the gas was off by 0.38 eV on average (70% of their mean size), and too low in 16. These checks, and any counts of repeated searches, are from calculations in our DFT code, another code. The quickest 26 of 28 steps that were searched afresh in both codes had the same sort of outcome, though in one a search found only a part of the path. Their r²SCAN+rVV10 barriers and other energies differed by a mean 0.018 eV (under 2%), and by at most 0.05 eV but for two reaction energies (0.13 and 0.28 eV), whose searches probably found different products. The other 2 weren't compared. RPBE has no dispersion term, so can put a state that dispersion binds, as it does a large adsorbed molecule, far too high. The methods' agreement is therefore also counted without it."], "members": [{"member": "a free monolayer of MoS₂", "note": "Its own record lists a doubt.", "r²SCAN+rVV10": 2.52, "HSE06-D3(BJ)": 2.81, "rev-vdW-DF2": 2.16, "RPBE": 2.86}, {"member": "a free monolayer of MoS₂, with one top S in 16 missing", "note": "Its own record lists a doubt. Its path leads to O (on 1 Mo and 1 S) + O (on 3 Mo), in a form 0.99 eV above the lowest product found in r²SCAN+rVV10. The barrier to that one wasn't calculated.", "r²SCAN+rVV10": -1.18, "HSE06-D3(BJ)": -0.67, "rev-vdW-DF2": -1.42, "RPBE": -0.21}, {"member": "a free monolayer of WS₂", "note": "No path was found."}, {"member": "bare diamond(100), with symmetric dimers (2×1)", "note": "A path with no barrier was found."}], "agreement": {"margin": 0.03, "all methods but RPBE": {"on_each_member's_sign": {"agree": 2, "disagree": 0}, "on_each_pair's_order": {"agree": 1, "disagree": 0}}, "all methods": {"on_each_member's_sign": {"agree": 2, "disagree": 0}, "on_each_pair's_order": {"agree": 1, "disagree": 0}}, "HSE06-D3(BJ) against r²SCAN+rVV10": {"on_each_member's_sign": {"agree": 2, "disagree": 0}, "on_each_pair's_order": {"agree": 1, "disagree": 0}, "mean_difference": 0.4, "mean_absolute_difference_as_percent_of_the_mean_size": 21.6, "mean_absolute_difference_in_changes_between_members_as_percent_of_their_mean_size": 5.9}, "rev-vdW-DF2 against r²SCAN+rVV10": {"on_each_member's_sign": {"agree": 2, "disagree": 0}, "on_each_pair's_order": {"agree": 1, "disagree": 0}, "mean_difference": -0.3, "mean_absolute_difference_as_percent_of_the_mean_size": 16.2, "mean_absolute_difference_in_changes_between_members_as_percent_of_their_mean_size": 3.2}, "RPBE against r²SCAN+rVV10": {"on_each_member's_sign": {"agree": 2, "disagree": 0}, "on_each_pair's_order": {"agree": 1, "disagree": 0}, "mean_difference": 0.655, "mean_absolute_difference_as_percent_of_the_mean_size": 35.4, "mean_absolute_difference_in_changes_between_members_as_percent_of_their_mean_size": 17.0}}}, {"quantity": "the adsorption energy, in eV", "methods_and_checks": ["Plane-wave PAW DFT on slabs in VASP 6.6.1, with no zero-point terms. A learned potential proposed the structures, r²SCAN+rVV10 converged them, and any other method is a single point on those. This sort of step hasn't been checked against measurements. Where 17 saddles from the same search were set against experiments, mostly for small molecules on silicon and metals, r²SCAN+rVV10's energy from the gas was off by 0.38 eV on average (70% of their mean size), and too low in 16. These checks, and any counts of repeated searches, are from calculations in our DFT code, another code. The quickest 26 of 28 steps that were searched afresh in both codes had the same sort of outcome, though in one a search found only a part of the path. Their r²SCAN+rVV10 barriers and other energies differed by a mean 0.018 eV (under 2%), and by at most 0.05 eV but for two reaction energies (0.13 and 0.28 eV), whose searches probably found different products. The other 2 weren't compared. RPBE has no dispersion term, so can put a state that dispersion binds, as it does a large adsorbed molecule, far too high. The methods' agreement is therefore also counted without it."]}, {"quantity": "the reaction energy, in eV", "methods_and_checks": ["Plane-wave PAW DFT on slabs in VASP 6.6.1, with no zero-point terms. A learned potential proposed the structures, r²SCAN+rVV10 converged them, and any other method is a single point on those. This sort of step hasn't been checked against measurements. Where 17 saddles from the same search were set against experiments, mostly for small molecules on silicon and metals, r²SCAN+rVV10's energy from the gas was off by 0.38 eV on average (70% of their mean size), and too low in 16. These checks, and any counts of repeated searches, are from calculations in our DFT code, another code. The quickest 26 of 28 steps that were searched afresh in both codes had the same sort of outcome, though in one a search found only a part of the path. Their r²SCAN+rVV10 barriers and other energies differed by a mean 0.018 eV (under 2%), and by at most 0.05 eV but for two reaction energies (0.13 and 0.28 eV), whose searches probably found different products. The other 2 weren't compared. RPBE has no dispersion term, so can put a state that dispersion binds, as it does a large adsorbed molecule, far too high. The methods' agreement is therefore also counted without it. A member's note names its product. In a plain one just one of the gas's bonds has parted, no halogen has taken the site of one of the surface's anions, and no two of those have bonded. A product that has reacted further can lie far lower, and so doesn't compare with plain ones."]}]}